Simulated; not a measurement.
{"material": "amorphous Ga₀.₆Si₀.₄O₁.₇ on 4H-SiC", "family": "amorphous insulators on GaN and silicon carbide", "design": {"channel": "4H-SiC", "host": "Ga", "guest": "Si", "share": 0.4, "nitrogen": 0}, "what": "one cell of amorphous Ga₀.₆Si₀.₄O₁.₇", "formula": "Ga26O73Si17", "method": "Quenched from the melt with the learned potential PET-MAD, which also gave the vibrations, and relaxed with its cell in r²SCAN (our DFT code). The gap with vibrations is from one snapshot, so its difference from the gap at rest is noisy. A gap is at Γ. It passes over one filled level for every 20 anions, and up to as many empty ones that are spread over fewer than ten atoms. The optical permittivity is from r²SCAN in VASP.", "check_against_measurements": {"summary": "Barriers for holes were compared with 18 photoemission values from three groups, mostly of simple oxides on GaN. A change of insulator within one group's values was 0.63 eV off, against 1.03 eV for predicting no change, but among the metal oxides alone it was hardly better than predicting no change. Barriers for electrons failed the same check (1.6 eV off, no better than no change), and oxynitrides, the interface's own dipole and the other properties are unchecked.", "properties": {"barrier for holes": {"bar": "missed, with an error in a change of 0.63 eV, where 0.5 was allowed and predicting no change gives 1.03", "least_change_taken_as_resolved": "0.65 eV"}}, "failed": {"barrier for electrons": "an error in a change of 1.63 eV, against a bar of 0.50 and 1.60 for predicting no change"}}, "known_limit": "Against 12 measured cases on GaN and SiC, ten of this method's conduction edges were within about 0.8 eV, as often high as low. MgO's was about 3 eV too low, and that of an oxide of Al and Ti 1.5 eV too high. So a change in the barrier for electrons between insulators was no better than predicting none.", "caveats": ["By our own rule, a cell is partly crystallised if its cations' strongest Bragg peak is over half a perfect crystal's. Glassy ones have 0.15 to 0.4 of it, and some lie between.", "The hybrid's gaps of these glasses can miss those of real films by about 2 eV either way. Silica's is 9.9 eV against a measured 8.9 (Afanas'ev and Stesmans, 2000), and MgO's barriers on GaN are 2.3 eV for holes and 0.1 for electrons, against a measured 1.2 and 2.8 (Supardan and colleagues, 2019)."], "quench_ps": 14.1, "partly_crystallised": false, "density_g_cm3": 3.314, "optical_permittivity_zz": 2.527, "gap_ev": {"r2scan": 3.136, "hse06": 4.319, "dielectric_dependent_pbe0": 6.591, "dielectric_dependent_pbe0_with_vibrations": 6.3}, "cations": {"Ga": {"anions_around": 4.231, "median_bond_angstrom": 1.876}, "Si": {"anions_around": 4.0, "median_bond_angstrom": 1.617}}, "largest_force_left_ev_angstrom": 0.044, "structure_from_learned_potential": {"lattice_angstrom": [[12.033, 0.0, 0.0], [0.0, 12.033, 0.0], [0.0, 0.0, 12.033]], "sites_fractional": [["O", 0.5338, 0.8388, 0.4421], ["Ga", 0.4924, 0.0324, 0.1336], ["O", 0.6414, 0.0904, 0.1351], ["O", 0.6392, 0.9619, 0.6057], ["Ga", 0.6567, 0.4079, 0.8977], ["O", 0.2131, 0.8109, 0.2032], ["Si", 0.095, 0.7138, 0.4862], ["Si", 0.0553, 0.5002, 0.9687], ["Si", 0.4248, 0.7825, 0.7635], ["O", 0.3569, 0.6312, 0.5895], ["O", 0.2101, 0.1889, 0.9843], ["Ga", 0.5402, 0.0982, 0.6287], ["O", 0.6729, 0.0164, 0.3533], ["Si", 0.5685, 0.9742, 0.8689], ["O", 0.1344, 0.8423, 0.5042], ["Si", 0.8401, 0.7536, 0.5295], ["Ga", 0.81, 0.9755, 0.4149], ["Ga", 0.177, 0.2782, 0.8689], ["O", 0.2921, 0.2719, 0.2583], ["Si", 0.2314, 0.6965, 0.2717], ["O", 0.1338, 0.6781, 0.3627], ["O", 0.6067, 0.1965, 0.525], ["O", 0.8232, 0.8119, 0.6486], ["O", 0.4438, 0.6657, 0.8196], ["O", 0.7185, 0.8508, 0.1453], ["Si", 0.8791, 0.5102, 0.8131], ["O", 0.3103, 0.0519, 0.8172], ["O", 0.0759, 0.0481, 0.4207], ["Si", 0.672, 0.7245, 0.1271], ["O", 0.7889, 0.4791, 0.9147], ["O", 0.7459, 0.4267, 0.589], ["Si", 0.9689, 0.3644, 0.3934], ["O", 0.5911, 0.6864, 0.2278], ["O", 0.8721, 0.0161, 0.273], ["O", 0.6797, 0.2559, 0.2802], ["O", 0.3705, 0.639, 0.0448], ["O", 0.0938, 0.3824, 0.3579], ["Ga", 0.51, 0.7265, 0.3419], ["Si", 0.5325, 0.8872, 0.5625], ["O", 0.3059, 0.4266, 0.0604], ["O", 0.5269, 0.6032, 0.4411], ["Ga", 0.8074, 0.3327, 0.2653], ["Ga", 0.3464, 0.1096, 0.9479], ["O", 0.4089, 0.2574, 0.9102], ["Ga", 0.5372, 0.2267, 0.8326], ["Ga", 0.6477, 0.2483, 0.1162], ["Si", 0.431, 0.2729, 0.257], ["O", 0.9824, 0.5664, 0.8727], ["O", 0.8162, 0.5896, 0.7269], ["O", 0.8515, 0.0405, 0.7308], ["O", 0.7577, 0.6435, 0.5254], ["Ga", 0.5034, 0.6315, 0.593], ["O", 0.4765, 0.1559, 0.3044], ["O", 0.7636, 0.3663, 0.1223], ["Ga", 0.328, 0.8868, 0.27], ["Ga", 0.8271, 0.5056, 0.0761], ["O", 0.0885, 0.3844, 0.9103], ["O", 0.8669, 0.069, 0.5111], ["O", 0.0859, 0.1357, 0.1874], ["O", 0.5129, 0.7806, 0.6488], ["Ga", 0.7322, 0.9841, 0.206], ["Ga", 0.2177, 0.1736, 0.142], ["O", 0.2589, 0.4473, 0.6626], ["Ga", 0.4932, 0.6361, 0.9611], ["Ga", 0.3059, 0.9697, 0.6962], ["O", 0.4592, 0.2275, 0.6809], ["O", 0.9737, 0.4805, 0.0732], ["O", 0.3488, 0.0946, 0.1056], ["O", 0.1612, 0.5754, 0.999], ["O", 0.4698, 0.4044, 0.5629], ["O", 0.6343, 0.2682, 0.9611], ["Si", 0.1719, 0.9663, 0.4651], ["O", 0.9542, 0.3684, 0.528], ["Ga", 0.2302, 0.3424, 0.3911], ["Ga", 0.4343, 0.3714, 0.0125], ["O", 0.4372, 0.9841, 0.595], ["O", 0.8762, 0.4444, 0.3368], ["O", 0.2386, 0.5805, 0.2045], ["O", 0.9244, 0.2434, 0.3377], ["O", 0.1461, 0.6174, 0.567], ["Ga", 0.998, 0.1039, 0.3017], ["O", 0.5746, 0.086, 0.7835], ["Ga", 0.3376, 0.3194, 0.6381], ["Ga", 0.4446, 0.4777, 0.4297], ["O", 0.2517, 0.254, 0.5163], ["Ga", 0.758, 0.925, 0.7197], ["O", 0.6887, 0.9203, 0.8556], ["Ga", 0.5939, 0.3323, 0.6118], ["O", 0.8059, 0.8293, 0.426], ["O", 0.6079, 0.5638, 0.6728], ["O", 0.6057, 0.7188, 0.009], ["O", 0.2789, 0.9677, 0.3864], ["Si", 0.2715, 0.5573, 0.0749], ["O", 0.2886, 0.4805, 0.4463], ["O", 0.0123, 0.1692, 0.6473], ["Si", 0.8889, 0.1192, 0.6314], ["O", 0.9645, 0.7062, 0.5106], ["O", 0.5054, 0.034, 0.974], ["O", 0.5334, 0.4779, 0.9579], ["O", 0.3056, 0.8215, 0.7189], ["Si", 0.2582, 0.5451, 0.5728], ["O", 0.4907, 0.2884, 0.1332], ["O", 0.4631, 0.9114, 0.2129], ["Ga", 0.1541, 0.1724, 0.6106], ["O", 0.4684, 0.3801, 0.3237], ["O", 0.8105, 0.2328, 0.6366], ["Ga", 0.6137, 0.154, 0.374], ["O", 0.6221, 0.3398, 0.7634], ["O", 0.4767, 0.886, 0.8295], ["O", 0.354, 0.7303, 0.33], ["Si", 0.7318, 0.5622, 0.6264], ["O", 0.2064, 0.0261, 0.59], ["O", 0.9073, 0.3995, 0.7411], ["Si", 0.8617, 0.3541, 0.6234], ["O", 0.223, 0.2431, 0.7313], ["O", 0.7731, 0.6337, 0.1214]]}, "structure_after_r2scan": {"lattice_angstrom": [[12.107, -0.03, 0.106], [-0.03, 12.02, -0.155], [0.106, -0.155, 11.909]], "sites_fractional": [["O", 0.534, 0.8393, 0.4385], ["Ga", 0.4925, 0.0403, 0.1415], ["O", 0.6462, 0.0927, 0.1328], ["O", 0.639, 0.9645, 0.6029], ["Ga", 0.6577, 0.4092, 0.898], ["O", 0.2161, 0.8106, 0.2018], ["Si", 0.0959, 0.7197, 0.4868], ["Si", 0.0551, 0.4999, 0.9666], ["Si", 0.4244, 0.785, 0.7636], ["O", 0.3591, 0.6327, 0.5907], ["O", 0.211, 0.1887, 0.9909], ["Ga", 0.5366, 0.1001, 0.6275], ["O", 0.6737, 0.018, 0.3517], ["Si", 0.5648, 0.9788, 0.8705], ["O", 0.1368, 0.8483, 0.503], ["Si", 0.8373, 0.7497, 0.526], ["Ga", 0.8056, 0.9683, 0.4122], ["Ga", 0.1822, 0.277, 0.877], ["O", 0.2935, 0.2717, 0.26], ["Si", 0.232, 0.6976, 0.2703], ["O", 0.1337, 0.6796, 0.3619], ["O", 0.6014, 0.1976, 0.5222], ["O", 0.809, 0.8049, 0.6476], ["O", 0.4452, 0.6668, 0.8146], ["O", 0.7165, 0.8508, 0.1434], ["Si", 0.8785, 0.5055, 0.8123], ["O", 0.307, 0.0544, 0.8203], ["O", 0.086, 0.0565, 0.4211], ["Si", 0.6709, 0.7241, 0.1236], ["O", 0.7876, 0.4829, 0.9164], ["O", 0.7444, 0.4191, 0.5869], ["Si", 0.9691, 0.3621, 0.3953], ["O", 0.5859, 0.6844, 0.2217], ["O", 0.8737, 0.0105, 0.2714], ["O", 0.6789, 0.2602, 0.2816], ["O", 0.3697, 0.6383, 0.04], ["O", 0.0941, 0.3749, 0.358], ["Ga", 0.5079, 0.7228, 0.3417], ["Si", 0.5333, 0.8878, 0.5612], ["O", 0.3021, 0.4263, 0.0542], ["O", 0.5271, 0.6023, 0.4411], ["Ga", 0.8081, 0.3344, 0.2677], ["Ga", 0.3476, 0.1091, 0.953], ["O", 0.4088, 0.2569, 0.9138], ["Ga", 0.5367, 0.2293, 0.8339], ["Ga", 0.6504, 0.2505, 0.1156], ["Si", 0.4308, 0.2695, 0.2576], ["O", 0.9842, 0.5607, 0.8681], ["O", 0.8224, 0.5826, 0.7219], ["O", 0.8524, 0.0377, 0.7293], ["O", 0.767, 0.6316, 0.5178], ["Ga", 0.5052, 0.6293, 0.598], ["O", 0.4799, 0.1492, 0.2918], ["O", 0.7669, 0.367, 0.1237], ["Ga", 0.3323, 0.8863, 0.2661], ["Ga", 0.8278, 0.5067, 0.0781], ["O", 0.0873, 0.3807, 0.9115], ["O", 0.8808, 0.0518, 0.5079], ["O", 0.0824, 0.1366, 0.1913], ["O", 0.514, 0.783, 0.6482], ["Ga", 0.7343, 0.986, 0.2014], ["Ga", 0.2152, 0.1717, 0.1476], ["O", 0.253, 0.4538, 0.6645], ["Ga", 0.4938, 0.6364, 0.9565], ["Ga", 0.3041, 0.9701, 0.6977], ["O", 0.4581, 0.233, 0.6807], ["O", 0.9736, 0.4858, 0.0736], ["O", 0.3462, 0.0941, 0.1116], ["O", 0.1612, 0.5761, 0.9944], ["O", 0.467, 0.4141, 0.5724], ["O", 0.6348, 0.2707, 0.961], ["Si", 0.1771, 0.9712, 0.4647], ["O", 0.9545, 0.3682, 0.5316], ["Ga", 0.2299, 0.3429, 0.3942], ["Ga", 0.4345, 0.3741, 0.0149], ["O", 0.4369, 0.9832, 0.5962], ["O", 0.881, 0.4447, 0.3396], ["O", 0.2375, 0.5804, 0.2014], ["O", 0.9193, 0.2412, 0.3411], ["O", 0.1477, 0.6269, 0.5687], ["Ga", 0.9952, 0.1016, 0.3076], ["O", 0.5687, 0.0872, 0.7823], ["Ga", 0.3349, 0.3259, 0.6421], ["Ga", 0.4418, 0.4786, 0.4345], ["O", 0.2528, 0.2571, 0.5185], ["Ga", 0.7544, 0.926, 0.7186], ["O", 0.6846, 0.9261, 0.8562], ["Ga", 0.5866, 0.3333, 0.6124], ["O", 0.7984, 0.8221, 0.4232], ["O", 0.614, 0.5669, 0.6718], ["O", 0.6098, 0.7148, 0.0026], ["O", 0.285, 0.9697, 0.3856], ["Si", 0.2697, 0.5577, 0.0697], ["O", 0.2868, 0.4832, 0.447], ["O", 0.0137, 0.1669, 0.6482], ["Si", 0.8933, 0.1123, 0.6281], ["O", 0.9658, 0.7155, 0.5111], ["O", 0.5039, 0.0421, 0.9779], ["O", 0.5324, 0.4786, 0.9558], ["O", 0.3064, 0.8225, 0.7201], ["Si", 0.2563, 0.551, 0.5756], ["O", 0.4921, 0.2951, 0.1356], ["O", 0.4654, 0.9108, 0.2054], ["Ga", 0.1557, 0.1749, 0.6129], ["O", 0.4695, 0.365, 0.3419], ["O", 0.8109, 0.2222, 0.6245], ["Ga", 0.6136, 0.1553, 0.3707], ["O", 0.6241, 0.339, 0.7625], ["O", 0.4736, 0.8876, 0.8358], ["O", 0.3538, 0.7302, 0.3287], ["Si", 0.7366, 0.5569, 0.6222], ["O", 0.2103, 0.0295, 0.5916], ["O", 0.8967, 0.3875, 0.7456], ["Si", 0.8575, 0.346, 0.6226], ["O", 0.225, 0.2473, 0.7342], ["O", 0.7731, 0.6357, 0.1216]]}, "run_times": ["r²SCAN and HSE06 on the channel's crystal in our DFT code (8 atoms): 8 s on 16 vCPUs (Intel Xeon).", "melt, quench and vibrations of the glass with PET-MAD, 6 runs (116 atoms): 2,761 to 3,453 s each on 4 vCPUs (AMD EPYC).", "r²SCAN relaxation of the glass in our DFT code, 6 runs (116 atoms): 217 to 787 s each on 16 vCPUs (AMD EPYC, Intel Xeon).", "levels of the glass in our DFT code, once with HSE06 and twice with dielectric-dependent PBE0, 6 runs (116 atoms): 516 to 884 s each on 16 vCPUs (AMD EPYC, Intel Xeon).", "melt and quench of the insulator on the channel with PET-MAD, 10 runs (288 atoms): 755 to 1,846 s each on 16 vCPUs (AMD EPYC, Intel Xeon).", "r²SCAN relaxation of the stack in our DFT code, 10 runs (384 atoms): 167 to 517 s each on 16 vCPUs (AMD EPYC, Intel Xeon)."]}